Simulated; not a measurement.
{"formula": "Ba2CeAcSe4", "space_group": "P2/m", "property": "electric field gradients and quadrupole couplings", "method": {"name": "r²SCAN+rVV10", "program": "dft", "known_error": "In our tests on 74 crystals, none a known magnet or with a U, 83 quadrupole couplings lay typically 10% from the measured ones, but small ones can be far off, and in four salts with nearly degenerate d orbitals Fe's Mössbauer splittings were mostly 1.6 to 3 times too large."}, "notes": ["The gradients are for atoms at rest. Vzz is the tensor's principal value of largest size. A coupling is the size of eQVzz/h, for the isotope's tabulated quadrupole moment Q (Stone, IAEA, INDC(NDS)-0833, 2021). A site's number counts its element's sites in the structure's order.", "Spin–orbit coupling is left out, which can move the gradients at and beside Ce. In our tests it moved some heavy elements' by next to nothing, and Bi's in Bi₂Se₃ by over half.", "We haven't compared a gradient at Ac with measurement, so the known error doesn't cover it.", "The gradients are those of the magnetic state, whose order, uneven filling of the orbitals or slight distortion can give a site a gradient or an asymmetry that the structure's symmetry forbids. Where it makes a site's atoms differ, the largest is given. An NQR line leaves out the hyperfine field of that order, which would split it.", "The remaining notes are on the crystal's structure and ground state.", "r²SCAN leaves the 4f electron of trivalent Ce at the Fermi level, which can make an insulator a metal. A partly filled 4f shell has several states in r²SCAN, and a calculation can end in one that is up to 0.1 eV per atom above the lowest.", "r²SCAN+rVV10 can give a metal moments that are too large, or that the real one lacks, and can choose the wrong order."], "caution": "Some of these results are doubtful; see the notes after them.", "values": {"sites": {"Ba1": {"Vzz_1e21_V_per_m2": -3.31, "asymmetry": 0.21, "Vzz_axis": "at 46° to its shortest bond (to Se)", "isotope": "137Ba", "quadrupole_coupling_size_MHz": 18.9, "highest_NQR_line_MHz": 9.5}, "Ba2": {"Vzz_1e21_V_per_m2": -2.66, "asymmetry": 0.16, "Vzz_axis": "at 49° to its shortest bond (to Se)", "isotope": "137Ba", "quadrupole_coupling_size_MHz": 15.2, "highest_NQR_line_MHz": 7.62}, "Ce": {"Vzz_1e21_V_per_m2": null}, "Ac": {"Vzz_1e21_V_per_m2": 5.69, "asymmetry": 0.46}, "Se1": {"Vzz_1e21_V_per_m2": -1.49, "asymmetry": 0.31}, "Se2": {"Vzz_1e21_V_per_m2": 1.45, "asymmetry": 0.05}}}, "structure": {"cell": {"a": 7.738, "b": 4.469, "c": 7.872, "beta": 109.14}, "sites": [["Ba", "1a", 0, 0, 0], ["Ba", "1e", 0.5, 0.5, 0], ["Ce", "1f", 0, 0.5, 0.5], ["Ac", "1g", 0.5, 0, 0.5], ["Se", "2m", 0.2367, 0, 0.729], ["Se", "2n", 0.2495, 0.5, 0.2672]], "relaxed_in": "r²SCAN+rVV10", "starting_structure": "a calculated one from the Alexandria database"}, "ground_state": {"method": "r²SCAN+rVV10", "program": "dft", "energy_above_hull_meV_per_atom": 20, "magnetic_order": "antiferromagnetic", "kind_of_order_is_decided_in_this_method": false}, "notes_on_the_results": {"notes": ["In 10²¹ V/m², Vzz comes out as +1.17 (asymmetry 0.88) at Ce. That isn't given as a value, since the f shell may be partly filled, and this calculation can't be relied on for which of its orbitals are filled.", "At Ac, Se1 and Se2, a coarser mesh of k-points may change the gradient by up to a quarter, or by 0.04 × 10²¹ V/m² where it is small.", "Where the asymmetry is near 1, Vzz's sign and axis say little.", "The remaining notes are on the crystal's structure and ground state.", "The magnetic order is undecided, since the lowest states are too close to rank with confidence."]}, "run_times": {"this_property": ["r²SCAN+rVV10 single point with electric field gradients, with its SCF unconverged (16 atoms, 392 k-points, spin-polarised): 30 min on 16 vCPUs (Intel Xeon).", "r²SCAN+rVV10 single point with electric field gradients (16 atoms, 392 k-points, spin-polarised): 5.8 min on 32 vCPUs (Intel Xeon).", "r²SCAN+rVV10 single point with electric field gradients (16 atoms, 192 k-points, spin-polarised): 7.0 min on 16 vCPUs (AMD EPYC).", "Together these used 13 vCPU-hours."]}}